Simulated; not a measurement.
{"formula": "OsP4", "space_group": "P2_1/c", "property": "refractive index and optical absorption", "method": {"name": "r²SCAN by independent particles, moved to HSE06's gap, without excitons, local fields, phonons or spin–orbit coupling", "program": "dft", "known_error": "In our tests on 54 crystals with direct gaps over 1.2 eV, it missed the refractive index measured below the gap by 3% on average, while Abbe numbers were about a quarter too high, and absorption near the edge was often only half the measured."}, "notes": ["If p, d or f levels of Os form a band edge, spin–orbit coupling mixes them, which can brighten a weak or forbidden transition, though not one that parity forbids, and can shrink the spread between polarisations.", "The onsets share the error of HSE06's gap. In our tests on 13 compounds of Ru, Rh or Os without moments, to which it gave under 2.3 eV, HSE06's gap was always wider than the measured one, by 0.35 eV on average."], "caution": "Some of these results are doubtful; see the notes after them.", "structure": {"cell": {"a": 4.708, "b": 4.694, "c": 7.122, "beta": 99.64}, "sites": [["Os", "2a", 0, 0, 0], ["P", "4e", 0.2162, 0.19, 0.7486], ["P", "4e", 0.378, 0.6516, 0.0891]], "relaxed_in": "r²SCAN", "starting_structure": "a calculated one from the Materials Project"}, "values": {"refractive_index_at_long_wavelengths": 3.69, "electronic_permittivity": 13.6, "refractive_index_at_589_nm": 4.22, "refractive_index_at_589_nm_by_polarisation": {"at 23° from c": 4.06, "at 32° from a": 4.25, "along b": 4.36}, "birefringence_at_long_wavelengths": 0.13, "birefringence_at_589_nm": 0.307, "abbe_number": null, "onset_of_direct_absorption_at_1_per_μm_eV": 1.83, "onset_above_band_gap_eV": 0.56, "onset_of_direct_absorption_at_10_per_μm_eV": 2.53, "direct_absorption_at_589_nm_per_μm": 4.9, "efficiency_of_an_ideal_solar_cell_0.5_μm_thick_by_direct_absorption_percent": 16.7}, "ground_state": {"method": "r²SCAN", "program": "dft", "energy_above_hull_meV_per_atom": 17, "magnetic_order": "none"}, "notes_on_the_results": {"notes": ["Every transition is moved up by 0.52 eV, which makes the least direct gap 1.71 eV, as in HSE06. The band gap in HSE06 is 1.27 eV, and without phonons nothing is absorbed between the two.", "The transition across r²SCAN's least direct gap, at Γ, is weak: its Kane energy 2|p|²/m is 0.10 eV, as a mean over polarisations. The first transition at that point whose mean Kane energy is 1 eV or more lies 1.70 eV higher.", "Some polarisation reaches 1 per μm at 1.80 eV, and at 1.90 eV all of them do, a spread of 0.11 eV. The first polarisation lies at 33° from a and the last at 34° from a, 67° apart.", "Up to 9 eV, the mean ε₂, smoothed, has a peak of 21 at 5.3 eV.", "Light of 589 nm lies above the direct gap, so the index there is the real part of a complex one, which we haven't tested and which can change fast with the wavelength. The mean index rises by 0.3862 from 656 to 486 nm, for an Abbe number of 8.3, which doesn't count, since the crystal absorbs at or near those wavelengths.", "Sunlight (AM1.5G) offers 36.8 mA/cm² above the band gap of 1.27 eV, of which a film 500 nm thick on a mirror, with no reflection at its front, absorbs 19.1 by direct transitions. With only the radiative loss of a perfect absorber with that gap, a film's efficiency would be 16.7%. With so indirect a gap a real film also absorbs with a phonon's help, as silicon does, and could be far more efficient.", "Spin–orbit coupling, which is left out, narrows the least direct gap by 0.12 eV, and may move the onsets by as much.", "The remaining notes are on the crystal's structure and ground state.", "The crystal lies 17 meV per atom above another structure of this formula, one from the Materials Project in space group P-1.", "At its size, the gap in r²SCAN is typically 20 to 40% too narrow, by our tests, and can be under half the real one."]}, "run_times": {"this_property": ["HSE06 single point with band energies (10 atoms, 96 k-points, bands at 8 k-points): 25 s on 16 vCPUs (AMD EPYC).", "r²SCAN single point with independent-particle optics, 2 runs (10 atoms, 224 k-points): 18 s (1 k-point for the optics, 24 empty bands) and 4.5 min (43 empty bands) on 4 vCPUs (AMD EPYC).", "Together these used 26 vCPU-minutes."]}}